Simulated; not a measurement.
{"title": "Oxidant's insertion, on α-cristobalite SiO₂(101) with 4.9 single silanols per nm²: first SiH₃(NiPr₂) binds at O–H and loses NiPr₂ as HNiPr₂; and in this step N₂O puts one oxygen into the grafted atom's bond to H", "sort": "oxidant's insertion", "process": "Steps of this sort occur in a co-reactant's half-cycle of atomic layer deposition. These molecules and this surface are one of many combinations that were calculated for comparison, and need not be a working process.", "equation": "O–SiH₃* + N₂O → O–SiH₂(OH)* + N₂", "notation": "A star marks what is bound to the surface. The atoms before a grafted atom count the surface's hydrogens that its ligands have taken, and it may be bonded to more. NiPr₂ is diisopropylamido.", "surface": "α-cristobalite SiO₂(101) with 4.9 single silanols per nm², carrying the product of O–H* + SiH₃(NiPr₂) → O–SiH₃* + HNiPr₂. Its Si atom is bonded to one O of the face's own", "molecules": ["SiH₃(NiPr₂), (diisopropylamino)silane (DIPAS)", "N₂O, nitrous oxide"], "series": [{"series": "on α-cristobalite SiO₂(101) with 4.9 single silanols per nm²: first SiH₃(NiPr₂) binds at O–H and loses NiPr₂ as HNiPr₂; and in this step a molecule puts one oxygen into the grafted atom's bond to H", "what_changes": "the molecule", "here": "N₂O"}], "method": {"slab": "The slab was cut from the bulk crystal, with two sheets of tetrahedra. Its lowest layers are held at the bulk's places, and their cut bonds are capped with H. Its top was annealed with the learned potential PET-MAD-S 1.6, and r²SCAN+rVV10 then chose among several forms. The cell has r²SCAN+rVV10's own lattice constants. For this record DFT relaxed all but the 40 held atoms of the slab's 115 (Si₃₃H₁₈O₆₄), in a periodic cell of 12.86 by 12.86 Å at 99° (1.63 nm²) that is 25 Å high.", "dft": "Plane-wave PAW DFT in our DFT code, with a cutoff of 540 eV (around which the plane waves fade out), the Γ point alone, Gaussian smearing of 0.01 eV and a dipole correction. Each gas is one molecule in a box, at the same cutoff. Structures were converged on r²SCAN+rVV10's own forces, to 0.03 eV/Å unless a doubt says otherwise, by our optimiser, in which a learned potential only chooses the next point. Each energy is then a single point with a search for lower electronic states, magnetic ones included. The values in HSE06-D3(BJ), rev-vdW-DF2, RPBE and ωB97M-V are such single points on r²SCAN+rVV10's structures, and not those methods' own minima or saddles. RPBE has no dispersion term, so can put a state that dispersion binds, as it does a large adsorbed molecule, far too high.", "search": "Paths were searched with the potential PET-MAD (PET-MAD-S 1.6, learned from r²SCAN without spin), with D3(BJ) added. From 3 choices of reacting atoms it relaxed 224 poses with the bonds half made, tried to climb from 32 of them to saddles, and drove the bonds from 20 other starts, and found 20 paths, repeats included. A second learned potential made 184 further searches for saddles and relaxed 200 poses of the adsorbed gas. The path that is given began as the second potential's proposal. 7 of the lowest paths were then tried in DFT. The record gives one that runs downhill from the gas if there is one, and otherwise the lowest, preferring those without side reactions. Each saddle has a negative curvature in DFT, and was followed down on both sides. A lower path, or another reaction altogether, may exist. Any barrier between the gas and the path's start wasn't searched for in DFT.", "clusters": "A value “on a cluster” is the slab's in ωB97M-V, plus the named method's less ωB97M-V's on H4N2O2Si, which is cut from each structure around the reacting atoms, with H on its 1 cut bonds. A gas is its own cluster. Those runs are our DFT code's, all-electron and scalar-relativistic, with the functionals in x2c-TZVPPall with added diffuse functions, and with no counterpoise correction. CCSD(T) is on restricted Hartree–Fock orbitals, with a frozen core and frozen natural orbitals, in x2c-TZVPPall, and MP2 adds the step to x2c-QZVPPall with diffuse functions, without extrapolating. Whatever the cluster leaves out, such as most of a molecule's binding by dispersion, stays the hybrid's. As a test of the cut, the change from r²SCAN+rVV10 to ωB97M-V in the barrier differs by 0.01 eV between cluster and slab, or 1% of that value.", "zero_point_terms": "They are harmonic, from the vibrations of 8 atoms at and around the reacting bonds, with all the others held. Each is for r²SCAN+rVV10's own states, and needn't suit a method whose value is between others.", "warnings": "The optimiser's points go through the program's interface for dynamics, which can warn of a trajectory's energy whenever the search jumps to an unrelated structure. A real change of electronic state at a given structure shows against its single point, and is then listed as a doubt."}, "known_errors": ["This sort of step hasn't been checked against measurements. Where 17 of our saddles' energies from the gas were set against experiments, mostly for small molecules on silicon and metals, r²SCAN+rVV10 was off by 0.38 eV on average (70% of their mean size), and too low in 16. On the same structures the error was 0.30 eV (55%) in rev-vdW-DF2, 0.28 eV (51%) in RPBE.", "In 97 random steps of this kind, searched with one potential, a second search with twice the tries found a path more than 0.1 eV lower, or one with no barrier, in 16, where barriers averaged 0.9 eV. Three slower ones hadn't ended, and neither search can find a mechanism that wasn't among its routes.", "On our structures, mostly of non-metals, VASP's single points repeated 133 of r²SCAN+rVV10's barriers to 0.008 eV on average (1% of their mean size), and 159 reaction energies to 0.012 eV (1%). A finer k-mesh moved such values by under 0.01 eV on average (under 1%), and by 0.17 eV at most.", "Energies are electronic ones, extrapolated to no smearing, with no zero-point, thermal or entropy terms and no spin–orbit coupling. They hold for this slab and coverage, and the slab's size wasn't varied for this case."], "reacting_bonds": {"site_and_mechanism": "with the oxygen entering the bond", "bonds_to_form": ["Si112–O118", "H113–O118"], "bonds_to_break": ["Si112–H113", "O118–N117"]}, "outcome": "One saddle was found on the path.", "values": [{"quantity": "barrier", "definition": "The energy of the saddle less that of the adsorbed complex. The path itself starts 0.05 eV above the latter, and no barrier between those two was calculated.", "eV": {"r²SCAN+rVV10": 2.05, "CCSD(T) on a cluster": 2.17, "HSE06-D3(BJ)": 2.2, "rev-vdW-DF2": 1.9, "RPBE": 1.97, "ωB97M-V": 2.13}, "agreement": "The slab's 4 methods with dispersion span 0.30 eV, or 15% of r²SCAN+rVV10's value.", "zero_point_term_to_add_eV": {"r²SCAN+rVV10": -0.12}}, {"quantity": "saddle's energy from the gas", "definition": "The energy of the saddle less that of the reactants apart. It's negative where the saddle lies below the gas's level.", "eV": {"r²SCAN+rVV10": 1.76, "CCSD(T) on a cluster": 1.87, "HSE06-D3(BJ)": 1.92, "rev-vdW-DF2": 1.65, "RPBE": 2.03, "ωB97M-V": 1.84}, "agreement": "The slab's 4 methods with dispersion agree on the sign, and span 0.27 eV, or 15% of r²SCAN+rVV10's value. RPBE, without dispersion, has the same sign as r²SCAN+rVV10.", "zero_point_term_to_add_eV": {"r²SCAN+rVV10": -0.1}}, {"quantity": "reverse barrier", "definition": "The energy of the saddle less that of the path's end.", "eV": {"r²SCAN+rVV10": 5.99, "CCSD(T) on a cluster": 6.71, "HSE06-D3(BJ)": 6.24, "rev-vdW-DF2": 5.57, "RPBE": 5.57, "ωB97M-V": 6.66}, "agreement": "The slab's 4 methods with dispersion span 1.09 eV, or 18% of r²SCAN+rVV10's value.", "zero_point_term_to_add_eV": {"r²SCAN+rVV10": -0.15}}, {"quantity": "largest rise", "definition": "Each method's own largest rise from one state to a later one, between the reactants and the products, among the states that it calculated. In r²SCAN+rVV10 it's from the adsorbed complex to the saddle.", "eV": {"r²SCAN+rVV10": 2.05, "CCSD(T) on a cluster": 2.17, "HSE06-D3(BJ)": 2.2, "rev-vdW-DF2": 1.9, "RPBE": 2.03, "ωB97M-V": 2.13}, "agreement": "The slab's 4 methods with dispersion span 0.30 eV, or 15% of r²SCAN+rVV10's value.", "zero_point_term_to_add_eV": {"r²SCAN+rVV10": -0.12}}, {"quantity": "adsorption energy", "definition": "The energy of the adsorbed complex less that of the reactants apart. It's negative where the gas binds, before it reacts. Only places near the reacting sites were searched.", "eV": {"r²SCAN+rVV10": -0.3, "CCSD(T) on a cluster": -0.3, "HSE06-D3(BJ)": -0.28, "rev-vdW-DF2": -0.24, "RPBE": 0.06, "ωB97M-V": -0.29}, "agreement": "The slab's 4 methods with dispersion agree on the sign, and span 0.06 eV, or 20% of r²SCAN+rVV10's value. RPBE, without dispersion, has the opposite sign to r²SCAN+rVV10.", "zero_point_term_to_add_eV": {"r²SCAN+rVV10": 0.02}}, {"quantity": "reaction energy", "definition": "The energy of the products apart less that of the reactants apart. It's negative where the step releases energy. The surface after was relaxed from this path's end, and may not be in its lowest form.", "eV": {"r²SCAN+rVV10": -4.07, "CCSD(T) on a cluster": -4.66, "HSE06-D3(BJ)": -4.15, "rev-vdW-DF2": -3.78, "RPBE": -3.65, "ωB97M-V": -4.65}, "agreement": "The slab's 4 methods with dispersion agree on the sign, and span 0.87 eV, or 21% of r²SCAN+rVV10's value. RPBE, without dispersion, has the same sign as r²SCAN+rVV10.", "zero_point_term_to_add_eV": {"r²SCAN+rVV10": 0.03}}, {"quantity": "reaction energy to the lowest product found", "definition": "The same equation's energy, to the lowest product of a separate search over sites and conformers, which a learned potential proposed and DFT relaxed. No path to that product was calculated. This case's series take this value. Its route or site, before it relaxed: with the oxygen entering the bond. In it Si112 is bonded to H115, H114, O98 and O118; H113 is bonded to O118; O118 is bonded to H113 and Si112.", "eV": {"r²SCAN+rVV10": -4.32, "HSE06-D3(BJ)": -4.4, "rev-vdW-DF2": -4.04, "RPBE": -3.8, "ωB97M-V": -4.9}, "agreement": "The slab's 4 methods with dispersion agree on the sign, and span 0.86 eV, or 20% of r²SCAN+rVV10's value. RPBE, without dispersion, has the same sign as r²SCAN+rVV10."}, {"quantity": "reaction energy before anything leaves", "definition": "The energy of the path's end less that of the reactants apart.", "eV": {"r²SCAN+rVV10": -4.23, "CCSD(T) on a cluster": -4.84, "HSE06-D3(BJ)": -4.32, "rev-vdW-DF2": -3.92, "RPBE": -3.54, "ωB97M-V": -4.82}, "agreement": "The slab's 4 methods with dispersion agree on the sign, and span 0.90 eV, or 21% of r²SCAN+rVV10's value. RPBE, without dispersion, has the same sign as r²SCAN+rVV10.", "zero_point_term_to_add_eV": {"r²SCAN+rVV10": 0.05}}, {"quantity": "desorption energy of what leaves", "definition": "The energy of the products apart less that of the path's end. It includes the surface's relaxation afterwards, and no barrier to it was searched for.", "eV": {"r²SCAN+rVV10": 0.17, "CCSD(T) on a cluster": 0.17, "HSE06-D3(BJ)": 0.17, "rev-vdW-DF2": 0.13, "RPBE": -0.11, "ωB97M-V": 0.17}, "agreement": "The slab's 4 methods with dispersion agree on the sign, and span 0.04 eV, or 24% of r²SCAN+rVV10's value. RPBE, without dispersion, has the opposite sign to r²SCAN+rVV10.", "zero_point_term_to_add_eV": {"r²SCAN+rVV10": -0.02}}], "rate_constants": {"about": "log₁₀ of rates in s⁻¹ over one saddle at one site, by harmonic transition-state theory. Each takes its method's energies, and r²SCAN+rVV10's quantum vibrations of the atoms that the zero-point terms cover, with those under 50 cm⁻¹ raised to that. The spread is that of the methods with dispersion. It isn't the whole error, since tunnelling, other paths, anharmonic motion and the other atoms' entropy are left out. None is given where a barrier is too low for the theory, or from a molecule that the method binds by under 3kT. They haven't been checked against measurements, and aren't rates of growth or etching.", "tables": [{"of": "From the gas over the saddle. It's for a free site and an ideal gas at 1 Torr, and holds while adsorbed molecules mostly desorb again. None is given where they would mostly fill the site.", "rates": [{"celsius": 100, "log10_per_second": {"r²SCAN+rVV10": -19.9, "CCSD(T) on a cluster": -21.4, "HSE06-D3(BJ)": -22.1, "rev-vdW-DF2": -18.4, "RPBE": -23.5, "ωB97M-V": -21.0}, "spread_in_decades": 3.7}, {"celsius": 200, "log10_per_second": {"r²SCAN+rVV10": -14.9, "CCSD(T) on a cluster": -16.2, "HSE06-D3(BJ)": -16.7, "rev-vdW-DF2": -13.8, "RPBE": -17.8, "ωB97M-V": -15.8}, "spread_in_decades": 2.9}, {"celsius": 300, "log10_per_second": {"r²SCAN+rVV10": -11.7, "CCSD(T) on a cluster": -12.7, "HSE06-D3(BJ)": -13.1, "rev-vdW-DF2": -10.8, "RPBE": -14.1, "ωB97M-V": -12.4}, "spread_in_decades": 2.3}, {"celsius": 400, "log10_per_second": {"r²SCAN+rVV10": -9.4, "CCSD(T) on a cluster": -10.3, "HSE06-D3(BJ)": -10.6, "rev-vdW-DF2": -8.6, "RPBE": -11.4, "ωB97M-V": -10.0}, "spread_in_decades": 2.0}]}, {"of": "From the adsorbed complex over the saddle. The molecule can desorb instead, so this doesn't rank gases by how readily they react.", "rates": [{"celsius": 100, "log10_per_second": {"r²SCAN+rVV10": -14.0, "CCSD(T) on a cluster": -15.5, "HSE06-D3(BJ)": -16.0, "rev-vdW-DF2": -11.9, "RPBE": null, "ωB97M-V": -15.0}, "spread_in_decades": 4.1}, {"celsius": 200, "log10_per_second": {"r²SCAN+rVV10": -8.4, "CCSD(T) on a cluster": -9.6, "HSE06-D3(BJ)": -10.0, "rev-vdW-DF2": -6.7, "RPBE": null, "ωB97M-V": -9.2}, "spread_in_decades": 3.3}, {"celsius": 300, "log10_per_second": {"r²SCAN+rVV10": -4.7, "CCSD(T) on a cluster": -5.7, "HSE06-D3(BJ)": -6.0, "rev-vdW-DF2": -3.3, "RPBE": null, "ωB97M-V": -5.4}, "spread_in_decades": 2.7}, {"celsius": 400, "log10_per_second": {"r²SCAN+rVV10": -2.1, "CCSD(T) on a cluster": -3.0, "HSE06-D3(BJ)": -3.3, "rev-vdW-DF2": -1.0, "RPBE": null, "ωB97M-V": -2.7}, "spread_in_decades": 2.3}]}, {"of": "Backwards from the path's end over the saddle. The molecule can desorb instead, so this doesn't rank gases by how readily they react.", "rates": [{"celsius": 100, "log10_per_second": {"r²SCAN+rVV10": -67.1, "CCSD(T) on a cluster": -76.8, "HSE06-D3(BJ)": -70.5, "rev-vdW-DF2": -61.4, "RPBE": null, "ωB97M-V": -76.1}, "spread_in_decades": 15.4}, {"celsius": 200, "log10_per_second": {"r²SCAN+rVV10": -50.4, "CCSD(T) on a cluster": -58.0, "HSE06-D3(BJ)": -53.1, "rev-vdW-DF2": null, "RPBE": null, "ωB97M-V": -57.5}}, {"celsius": 300, "log10_per_second": {"r²SCAN+rVV10": -39.5, "CCSD(T) on a cluster": -45.8, "HSE06-D3(BJ)": -41.7, "rev-vdW-DF2": null, "RPBE": null, "ωB97M-V": -45.4}}]}]}, "states": {"about": "All of these are r²SCAN+rVV10's, unless a key names another method. An atom's number is its place in the cell, and a bonded neighbour is any atom within about 1.3 times the sum of the covalent radii, which at a saddle can be a mere contact. Energies count from the surface before the step, with any arriving gas far away. An imaginary wavenumber is from DFT's curvature along a direction that the optimiser's model gave, so its size is a lower limit. Stiff vibrations are the harmonic ones above 1300 cm⁻¹, of the atoms around the reacting bonds alone. A slab's gap and edges are those of the whole thin slab at its k-points, surface states and underside included, so they aren't the material's own. Where a molecule has no bound empty level, its LUMO is a state of its box. The dipole is the whole cell's, and is positive where its positive end is on top.", "in_order": [{"state": "the surface before the step", "is": "a minimum", "lengths_Å": {"Si112–H113": 1.49}, "stiff_vibrations_per_cm": [2198, 2236, 2249], "bonded_neighbours_Å": {"Si112": "H114 1.48, H115 1.48, H113 1.49, O98 1.63", "H113": "Si112 1.49"}, "bader_charges_e": {"Si112": 2.96, "H113": -0.7}, "gap_eV": {"r²SCAN+rVV10": 6.61, "HSE06-D3(BJ)": 7.53}, "band_edges_from_the_vacuum_eV": {"r²SCAN+rVV10": {"highest_filled": -8.12, "lowest_empty": -1.51}, "HSE06-D3(BJ)": {"highest_filled": -8.85, "lowest_empty": -1.31}}, "dipole_e_Å": 0.01}, {"state": "the arriving gas", "is": "a molecule of N₂O", "lengths_Å": {"O118–N117": 1.18}, "stiff_vibrations_per_cm": [1339, 2343], "bonded_neighbours_Å": {"N117": "N116 1.13, O118 1.18", "O118": "N117 1.18"}, "bader_charges_e": {"N117": 0.17, "O118": -0.36}, "homo_lumo_gap_eV": {"r²SCAN+rVV10": 7.43, "HSE06-D3(BJ)": 8.63}}, {"state": "the adsorbed complex", "is": "a minimum off the path, the lowest that was found with the gas whole, which may lie at another site", "energy_eV": -0.3, "lengths_Å": {"O118–N117": 1.18, "N116–H109": 2.45, "N116–Si81": 3.52}, "stiff_vibrations_per_cm": [1351, 2227, 2234, 2235, 2351], "bonded_neighbours_Å": {"Si81": "O78 1.62, O105 1.62, O85 1.62, O57 1.62", "H109": "O106 0.96", "N116": "N117 1.13", "N117": "N116 1.13, O118 1.18", "O118": "N117 1.18"}, "bader_charges_e": {"Si81": 3.35, "H109": 0.62, "N116": 0.16, "N117": 0.19, "O118": -0.35, "sum over the atoms from the gas": -0.01}, "gap_eV": {"r²SCAN+rVV10": 6.53, "HSE06-D3(BJ)": 7.47}, "dipole_e_Å": 0.05}, {"state": "the path's start", "is": "a minimum", "energy_eV": -0.24, "lengths_Å": {"Si112–O118": 4.39, "H113–O118": 3.04, "Si112–H113": 1.49, "O118–N117": 1.19}}, {"state": "the saddle", "is": "a saddle", "energy_eV": 1.76, "lengths_Å": {"Si112–O118": 2.71, "H113–O118": 1.37, "Si112–H113": 1.57, "O118–N117": 1.56}, "angles_deg": {"H113–Si112–O118": 21, "N117–O118–Si112": 174, "Si112–H113–O118": 134, "N117–O118–H113": 161}, "imaginary_wavenumber_per_cm": 962, "stiff_vibrations_per_cm": [1638, 2236, 2251, 2260], "bonded_neighbours_Å": {"Si112": "H114 1.48, H115 1.48, H113 1.57, O98 1.61", "H113": "Si112 1.57", "N117": "N116 1.11, O118 1.56", "O118": "N117 1.56"}, "bader_charges_e": {"Si112": 2.9, "H113": -0.39, "N117": 0.06, "O118": -0.51}, "gap_eV": {"r²SCAN+rVV10": 3.51, "HSE06-D3(BJ)": 4.85}, "dipole_e_Å": 0.21}, {"state": "the path's end", "is": "a minimum", "energy_eV": -4.23, "lengths_Å": {"Si112–O118": 1.67, "H113–O118": 0.96, "Si112–H113": 2.27, "O118–N117": 3.17}, "stiff_vibrations_per_cm": [2248, 2250, 2425, 3843], "bonded_neighbours_Å": {"Si112": "H114 1.48, H115 1.48, O98 1.61, O118 1.67", "H113": "O118 0.96", "N117": "N116 1.09", "O118": "H113 0.96, Si112 1.67"}, "bader_charges_e": {"Si112": 3.09, "H113": 0.61, "N117": -0.03, "O118": -1.43}, "gap_eV": {"r²SCAN+rVV10": 6.17, "HSE06-D3(BJ)": 7.53}, "dipole_e_Å": 0.39}, {"state": "the surface after the step", "is": "a minimum", "lengths_Å": {"Si112–O118": 1.67, "H113–O118": 0.96, "Si112–H113": 2.27}, "stiff_vibrations_per_cm": [2250, 2252, 3843], "bonded_neighbours_Å": {"Si112": "H115 1.48, H114 1.48, O98 1.61, O118 1.67", "H113": "O118 0.96", "O118": "H113 0.96, Si112 1.67"}, "bader_charges_e": {"Si112": 3.09, "H113": 0.61, "O118": -1.43}, "gap_eV": {"r²SCAN+rVV10": 6.54, "HSE06-D3(BJ)": 7.47}, "band_edges_from_the_vacuum_eV": {"r²SCAN+rVV10": {"highest_filled": -7.63, "lowest_empty": -1.08}, "HSE06-D3(BJ)": {"highest_filled": -8.53, "lowest_empty": -1.06}}, "dipole_e_Å": 0.4}, {"state": "the leaving gas", "is": "a molecule of N₂", "stiff_vibrations_per_cm": [2431], "bonded_neighbours_Å": {"N117": "N116 1.09"}, "bader_charges_e": {"N117": 0.0}, "homo_lumo_gap_eV": {"r²SCAN+rVV10": 9.16, "HSE06-D3(BJ)": 10.84}}]}, "structures": {"about": "Positions in Å of the reacting groups and the atoms that hold them, with the vacuum along +z. The slab is periodic in its plane, so two bonded atoms may be printed a cell apart. The minima and saddles are r²SCAN+rVV10's.", "the path's start": "O98 1.32 11.23 13.81; Si112 1.73 11.10 15.39; H113 2.40 12.37 15.79; H114 2.65 9.96 15.61; H115 0.50 10.93 16.20; N116 4.13 17.05 15.57; N117 4.10 15.96 15.33; O118 4.07 14.80 15.08", "the saddle": "O98 1.27 11.20 13.84; Si112 1.48 11.08 15.43; H113 2.10 12.43 15.97; H114 2.44 10.03 15.81; H115 0.19 10.99 16.15; N116 4.40 15.51 15.71; N117 4.00 14.53 15.40; O118 3.06 13.29 15.50", "the path's end": "O98 1.25 11.21 13.82; Si112 1.64 11.18 15.38; H113 2.53 12.93 16.52; H114 2.50 10.02 15.69; H115 0.43 11.21 16.23; N116 4.45 15.88 15.43; N117 4.68 14.84 15.18; O118 2.49 12.59 15.62"}, "run_times": ["search for the lowest product with the learned potential PET-MAD and D3(BJ), 2 runs (118 to 137 atoms): 684 to 696 s each on 16 vCPUs (AMD EPYC).", "first guesses at the step's saddles with the learned potential PET-MAD and D3(BJ), 2 runs (118 to 137 atoms): 339 to 434 s each on 16 vCPUs (AMD EPYC, Intel Xeon).", "relaxations with a learned potential, and not DFT, 3 runs (115 to 118 atoms): 38 to 43 s each on one shared H100.", "checks of the proposed structures with the learned potential PET-MAD and D3(BJ), 3 runs (118 to 137 atoms): 49 to 357 s each on 8 vCPUs (AMD EPYC, Intel Xeon).", "r²SCAN+rVV10 relaxation in our DFT code, with the learned potential PET-MAD choosing the steps, 16 runs (112 to 118 atoms): 25 to 132 s each on 16 vCPUs (AMD EPYC, Intel Xeon).", "r²SCAN+rVV10 single point in our DFT code, with a search for lower electronic states, 19 runs (112 to 118 atoms): 39 to 200 s each on 16 vCPUs (AMD EPYC, Intel Xeon).", "r²SCAN+rVV10 relaxation of a molecule in our DFT code, with the learned potential PET-MAD choosing the steps, 3 runs (2 to 25 atoms): 20 to 45 s each on 8 vCPUs (AMD EPYC, Intel Xeon).", "r²SCAN+rVV10 single point of a molecule in our DFT code, with a search for lower electronic states, 3 runs (2 to 25 atoms): 19 to 52 s each on 8 vCPUs (AMD EPYC, Intel Xeon).", "search for the step's paths with the learned potential PET-MAD and D3(BJ) (118 atoms): 5,422 s on 16 vCPUs (AMD EPYC).", "searches for saddles and their ends with a learned potential, and not DFT, 3 runs (118 atoms): 49 to 185 s each on one shared H100.", "turning groups about their bonds, with no energies: 2 s on 4 vCPUs (Intel Xeon).", "r²SCAN+rVV10 search for saddles and their ends in our DFT code, with the learned potential PET-MAD choosing the steps (118 atoms): 2,761 s on 16 vCPUs (Intel Xeon).", "rev-vdW-DF2 single point in our DFT code, with a search for lower electronic states, 2 runs (115 to 116 atoms): 32 to 51 s each on 16 vCPUs (AMD EPYC).", "RPBE single point in our DFT code, with a search for lower electronic states, 2 runs (115 to 116 atoms): 32 to 65 s each on 16 vCPUs (AMD EPYC, Intel Xeon).", "HSE06-D3(BJ) single point in our DFT code, with a search for lower electronic states (116 atoms): 13 s on one H100.", "ωB97M-V single point in our DFT code, with a search for lower electronic states (116 atoms): 26 s on one H100.", "rev-vdW-DF2 single point of a molecule in our DFT code, with a search for lower electronic states, 2 runs (2 to 3 atoms): 15 to 18 s each on 8 vCPUs (AMD EPYC, Intel Xeon).", "RPBE single point of a molecule in our DFT code, with a search for lower electronic states, 2 runs (2 to 3 atoms): 11 s each on 8 vCPUs (Intel Xeon).", "HSE06-D3(BJ) single point of a molecule in our DFT code, with a search for lower electronic states, 2 runs (2 to 3 atoms): 11 to 22 s each on 8 vCPUs (AMD EPYC).", "ωB97M-V single point of a molecule in our DFT code, with a search for lower electronic states, 2 runs (2 to 3 atoms): 30 to 44 s each on 8 vCPUs (AMD EPYC, Intel Xeon).", "HSE06-D3(BJ) single point in our DFT code, with a search for lower electronic states (115 atoms): 16 s on one H200.", "ωB97M-V single point in our DFT code, with a search for lower electronic states (115 atoms): 24 s on one H200.", "rev-vdW-DF2 single points on 4 structures in our DFT code, with a search for lower electronic states (118 atoms): 215 s on 16 vCPUs (AMD EPYC).", "RPBE single points on 4 structures in our DFT code, with a search for lower electronic states (118 atoms): 169 s on 16 vCPUs (AMD EPYC).", "HSE06-D3(BJ) single points on 4 structures in our DFT code, with a search for lower electronic states (118 atoms): 57 s on one H100.", "ωB97M-V single points on 4 structures in our DFT code, with a search for lower electronic states (118 atoms): 112 s on one H100.", "r²SCAN+rVV10 force constants by finite differences in our DFT code, 5 runs (115 to 118 atoms): 217 to 1,193 s each on 16 vCPUs (AMD EPYC, Intel Xeon).", "r²SCAN+rVV10 force constants by finite differences in our DFT code, 2 runs (2 to 3 atoms): 27 to 64 s each on 8 vCPUs (AMD EPYC).", "single points of a molecule or a capped cluster in HSE06-D3(BJ), ωB97M-V, r²SCAN+rVV10, in a triple-zeta basis, in our DFT code, 7 runs (2 to 9 atoms): 4 to 13 s each on 8 vCPUs (AMD EPYC, AMD EPYC 9755, Intel Xeon).", "CCSD(T) of a molecule or a capped cluster in a triple-zeta basis, with MP2 in a quadruple-zeta one, in our DFT code, 7 runs (2 to 9 atoms): 9 to 61 s each on 8 vCPUs (AMD EPYC, AMD EPYC 9755, Intel Xeon)."]}